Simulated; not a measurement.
{"formula": "MgSeO4", "space_group": "Pnma", "property": "point defect", "of": {"defect": "Zn on Mg's site"}, "method": {"name": "r²SCAN supercell at one k-point, searched from several starting structures in PBEsol, corrected for its size, and set against HSE06's band edges", "program": "VASP 6.6.1, with our DFT code for the band edges and the permittivity, and pydefect 0.10.1 for the correction"}, "notes": ["Charges from +4 to −2 were calculated, in a supercell of 96 atoms whose images lie 11.3 Å apart. There, at one mean-value k-point, away from Γ, VASP relaxed 22 defect structures with PBEsol, and then, with r²SCAN, the best at each charge that the defect held. A relaxation stops, often at its first step in the second functional, once it is predicted to gain under 4 meV more in the first or 8 meV in the second, and that gain is counted. One that runs out of steps may have up to 50 meV left. The size correction (after Kumagai and Oba) uses a static permittivity of 7.2 to 8.5 by axis.", "An electron that might trap itself beside it wasn't sought. Only the nearest neighbours are listed, so longer bonds may be left out. HSE06 often makes so wide a gap too narrow, by a few tenths of an eV or, in the widest, by over 2 eV, so levels may lie further from one edge or both than is given, and one just inside the true gap may be missed. The edges' error also passes into the formation energies of charged states, and of those with a shallow or localised carrier.", "The remaining notes are on the crystal's structure and ground state.", "The gap in r²SCAN is typically 20 to 30% too narrow, by our tests."], "caution": "Some of these results are doubtful; see the notes after them.", "structure": {"cell": {"a": 9.035, "b": 6.712, "c": 4.918}, "sites": [["Mg", "4a", 0, 0, 0], ["Se", "4c", 0.1808, 0.25, 0.4756], ["O", "4c", 0.1219, 0.25, 0.7941], ["O", "4c", 0.3644, 0.25, 0.4444], ["O", "8d", 0.1247, 0.0467, 0.3281]], "relaxed_in": "r²SCAN", "starting_structure": "a calculated one from the Materials Project"}, "values": {"host_band_gap_eV": 5.63, "stable_charges": [0], "transition_levels": [], "formation_energy_with_fermi_level_at_valence_band_top_eV": {"0": 0.27}, "formation_energy_with_fermi_level_in_mid_gap_eV": 0.27, "growth_for_these_energies": {"chemical_potentials_from_elements_at_0_K_eV": {"Zn": -2.83, "Mg": -5.82}, "in_equilibrium_with": ["solid MgSeO₃ (structure by analogy)", "solid ZnSeO₃ from the Materials Project"]}}, "ground_state": {"method": "r²SCAN", "program": "our DFT code", "energy_above_hull_meV_per_atom": 0, "magnetic_order": "none"}, "notes_on_the_results": {"notes": ["Aligned by the mean electrostatic potential, HSE06's valence-band top lies 0.87 eV below r²SCAN's, and its conduction-band bottom 0.48 eV above r²SCAN's, whose gap is 4.27 eV with the supercell's settings. Unless it is said below, a deep level stays put while those edges move, so its depth changes by that edge's shift.", "At a charge of 0, it has 6 O at 1.98 to 2.27 Å, where Mg had 6 O at 1.99 to 2.25 Å. At a charge of +1 the defect has the localised hole. 74% of its orbital is on one O, with 17% in all on two more O nearby. The first O's bond to Se, of 1.66 Å, lengthens by 0.06 Å, its bond to Mg, of 2.23 Å, lengthens by 0.32 Å, and its bond to Zn, of 2.27 Å, lengthens by 0.63 Å. The O moves 0.39 Å relative to those neighbours.", "By these energies the crystal can't form from O₂ at 1000 K and 1 bar (−1.10 eV for O), so the growth that needs the least of that gas is taken, whether or not it is the best.", "The following capture's numbers are only for information, and aren't settled, since the energy of one of its two charges isn't. At a charge of +1 the defect can capture an electron from the conduction-band bottom, which frees 4.69 eV. The atoms then move, by 4.9 amu^½ Å in mass-weighted distance, and give 1.57 eV to phonons, so the emission peaks at 3.12 eV. Of that relaxation, 0.39 eV is the correction for the cell's size, mostly for the ions' polarisation beyond it. The motion and its forces are only those within the cell. By the forces that set off that motion, the phonons' mean energy is 60 meV, and so the Huang–Rhys factor is 26. That makes the band 0.72 eV wide at half its height in the cold, and 0.80 eV at 300 K. The two states' parabolas cross 1.5 eV up, which is the classical barrier to capture without light. Any error in HSE06's gap passes into these energies.", "A hole traps itself beside it by 0.94 eV, and in the perfect crystal by 0.91 eV, so the defect hardly binds it, and the energy and levels at a charge of +1 aren't counted.", "These numbers aren't settled, and are only for information. With the Fermi level at the valence-band top, the formation energy came out at 0.20 eV at a charge of +2 and −0.67 eV at +1. A localised carrier's energy is from an orbital of the distorted cell without it, and moves with its band edge from r²SCAN to HSE06. Counted from the valence-band top, the runs put the level (+1/0) at 0.94 eV.", "Another form of this crystal is 2 meV per atom lower, so this one may be unstable to a distortion that this supercell can't hold."], "on_the_method": {"known_error": "This sort of defect wasn't checked systematically, but donors' levels deeper than 0.1 eV were 0.4 eV from measured ones on average, and anion vacancies' 0.6 eV; formation energies were 0.5 eV off for Schottky and Frenkel pairs, nearly all in halides, and a like calculation of neutral oxygen vacancies was 0.8 eV off."}}, "run_times": {"this_property": ["Our DFT code, r²SCAN single point (24 atoms, 36 k-points): 13 s on 4 vCPUs (AMD EPYC).", "Our DFT code, HSE06 single point with band energies (24 atoms, 16 k-points, bands at 2 k-points): 80 s on 16 vCPUs (AMD EPYC).", "Our DFT code, r²SCAN single point with band energies (24 atoms, 90 k-points, bands at 4 k-points): 21 s on 4 vCPUs (AMD EPYC).", "Our DFT code, r²SCAN DFPT Γ-point phonons, permittivity and Born charges with their ground state (24 atoms, 36 k-points, further k-points of its own for the field's response): 57 s on 16 vCPUs (AMD EPYC).", "pydefect, finite-size charge corrections, 26 runs: 2 to 6 s each on 4 vCPUs (AMD EPYC), summing to 81 s.", "Its runs, timed or not, include those on the perfect crystal, and any on an element, but not those behind its hull of competing phases."]}}